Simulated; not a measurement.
{"formula": "Ta2VSe4S2", "space_group": "R3m", "property": "magnetic ground state among collinear orders", "method": {"name": "r²SCAN+rVV10", "program": "dft", "known_error": "On metals of V to Ni other than oxides and halides in our tests, it told rightly whether a magnet has a net moment or is an antiferromagnet in 82 of 96, made strong magnets' net moments 14% too large on average, and gave moments to 13 of 22 that have no magnetic order. Its competing phases and elements may have used any of our builds. Put on one zero, their energies agreed within 0.13 meV per atom in nine of ten, but about one magnetic run in fifty ended in another state."}, "notes": ["The moments are spins alone, and a site's is that within a sphere whose radius is about 0.4 of its atom's shortest bond.", "A label such as Ta2 counts that element's sites, in the structure's order.", "The values with spin–orbit coupling rest on a further run, with no atom moved and the spins started along c. All the others leave it out.", "Moments that are too large can reverse the polarisation's sign, as they do in iron.", "In our tests, without rVV10, r²SCAN made most magnetic metals' net moments too large, a few by over half. A weak moment can be several times too large, and even a large one may not be real.", "Without a U, r²SCAN+rVV10 can turn an insulating sulfide or selenide with moments into a metal, as r²SCAN did GaV₄S₈ in our tests, though most such metals had no gap in HSE06 either."], "caution": "Some of these results are doubtful; see the notes after them.", "structure": {"cell": {"a": 3.381, "c": 56.803}, "sites": [["Ta", "3a", 0, 0, 0], ["Ta", "3a", 0, 0, 0.4492], ["V", "3a", 0, 0, 0.224], ["Se", "3a", 0, 0, 0.086], ["Se", "3a", 0, 0, 0.1455], ["Se", "3a", 0, 0, 0.3036], ["Se", "3a", 0, 0, 0.3631], ["S", "3a", 0, 0, 0.8654], ["S", "3a", 0, 0, 0.9158]], "relaxed_in": "r²SCAN+rVV10", "starting_structure": "a calculated one from the Alexandria database"}, "values": {"magnetic_order": "ferromagnetic", "kind_of_order_is_decided_in_this_method": false, "net_moment_μB_per_formula_unit": 2.62, "magnetisation_T": 0.16, "site_moments_μB": {"Ta2": 0.37, "Ta1": 0.37, "V": 1.12, "S2": -0.11, "S1": -0.11}, "spin_polarisation_at_fermi_level_percent": -1, "with_spin_orbit": {"sizes_of_spin_moments_μB": {"Ta": 0.32, "V": 1.12}, "net_spin_moment_μB_per_formula_unit": 2.4}, "without_it_on_the_same_k_points": {"sizes_of_spin_moments_μB": {"Ta": 0.36, "V": 1.13}, "net_spin_moment_μB_per_formula_unit": 2.57}, "list_of_orders_from_another_structure_or_filling": [{"order": "parallel spins", "energy_meV_per_magnetic_atom": 0}, {"order": "spins opposed in none of the V–V pairs at 3.38 Å, none of the Ta2–V pairs at 6.44 Å and all of the Ta1–Ta2 pairs at 6.87 Å", "energy_meV_per_magnetic_atom": 0.7}, {"order": "Ta opposed to V (spins opposed in none of the V–V pairs at 3.38 Å, all of the Ta2–V pairs at 6.44 Å and none of the Ta1–Ta2 pairs at 6.87 Å)", "energy_meV_per_magnetic_atom": 2.6}]}, "ground_state": {"method": "r²SCAN+rVV10", "program": "dft", "energy_above_hull_meV_per_atom": 99}, "notes_on_the_results": {"notes": ["By their coarse meshes of k-points, the list's energies can be several meV off.", "The runs in the list of orders had another structure, spin state or filling of the orbitals than the ground state, so their energies don't measure the coupling of its spins.", "The polarisation is averaged over about 0.1 eV, and is negative since it favours the minority spin.", "The crystal's relaxation moved far from the starting structure.", "The crystal's relaxation began in space group P3m1 with 9 atoms in the primitive cell, and didn't keep that symmetry.", "The magnetic order is undecided, since the lowest states are too close to rank with confidence. One of them has opposed spins and no net moment, and the values are for another.", "This is the lowest state found from 28 collinear starts. The list's distances and energies, per Ta or V atom, are from rougher runs with fewer k-points, on one structure close to the final one. With the two compared states relaxed and with the full k-points, the best other state lies 0.9 meV per Ta or V atom higher. The list leaves out further states, from +3.1 up.", "The starting structure's symmetry leaves electrons in a partly filled degenerate level, so strains that split it were tried too, and led to this state.", "Parallel spins gain 31 meV per Ta or V atom on leaving the crystal's symmetry, under which the electrons share a degenerate level's orbitals equally. That comes from filling some of those orbitals rather than others, together with the distortion, and mostly from the filling if the atoms hardly move."]}}